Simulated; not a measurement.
{"formula": "NaLiZnH4", "space_group": "Cmcm", "property": "relaxed structure and formation energy", "method": {"name": "r²SCAN", "program": "dft", "known_error": "On compounds other than oxides and halides in our tests, it missed measured formation enthalpies by 0.06 eV per atom and volumes by 1.6% on average. Its competing phases and elements may have used any of our builds. Put on one zero, their energies agreed within 0.13 meV per atom in nine of ten, but about one magnetic run in fifty ended in another state."}, "notes": ["A learned potential took the relaxation's first steps, and DFT finished it. No distortion of lower symmetry was looked for, except any that an order of spins or orbitals brings, so the crystal may be unstable against one.", "The hull is built from a list of measured and predicted phases of these elements, in the same method. Most of those were relaxed by a learned potential and then loosely by DFT, which in a few left the potential's cell as it was.", "The formation energy leaves out zero-point energy, which matters with so much hydrogen.", "A label such as H1 counts that element's sites, in the structure's order.", "The formation energy is relative to bcc Na, bcc Li, hcp Zn and H₂ molecules.", "Our list of phases has no other structure of this formula, so none was compared.", "The gap in r²SCAN is typically 20 to 30% too narrow, by our tests."], "values": {"formation_energy_eV_per_atom": -0.235, "energy_above_hull_meV_per_atom": 22, "cohesive_energy_eV_per_atom": 2.16, "band_gap_eV": 4.08, "gap_is_direct": false, "least_direct_gap_eV": 4.1, "density_g_per_cm3": 2.06, "volume_Å3_per_atom": 11.44, "magnetic_order": "none", "dimensions_of_bonding": 3, "is_polar": false, "nearest_neighbours_Å": {"Zn–H": 1.62, "Li–H": 1.93, "Na–H": 2.27}, "neighbours": {"Na": "6 H (4 at 2.27 and 2 at 2.30 Å) [NaH₆ octahedron]", "Li": "4 H (2 at 1.93 and 2 at 1.96 Å) [LiH₄, with angles of 80, 109 and 130°]", "Zn": "4 H (2 at 1.62 and 2 at 1.67 Å) [ZnH₄ tetrahedron, angles 99 to 115°]", "H1": "1 Zn at 1.62 Å, 1 Li at 1.93 Å and 1 Na at 2.30 Å", "H2": "1 Zn at 1.67 Å, 1 Li at 1.96 Å and 2 Na at 2.27 Å"}, "shortest_distances_of_other_pairs_Å": {"Li–Zn": 2.58, "Na–Na": 3.12, "Na–Li": 3.47, "Na–Zn": 3.53}, "lowest_mixture_of_other_formulas": [{"formula": "Li2ZnH4", "space_group": "Pnma", "share_of_atoms": 0.5, "formation_energy_eV_per_atom": -0.282, "structure_is_by_analogy": true}, {"formula": "Na2ZnH4", "space_group": "Pnma", "share_of_atoms": 0.5, "formation_energy_eV_per_atom": -0.232, "structure_is_by_analogy": true}], "energy_above_that_mixture_meV_per_atom": 22}, "structure": {"cell": {"a": 5.812, "b": 8.837, "c": 6.234}, "sites": [["Na", "4a", 0, 0, 0], ["Li", "4c", 0, 0.3502, 0.25], ["Zn", "4c", 0, 0.6421, 0.25], ["H", "8f", 0, 0.2589, 0.5305], ["H", "8g", 0.2179, 0.5196, 0.25]], "relaxed_in": "r²SCAN", "before_relaxation": {"source": "a calculated one from the Alexandria database", "space_group": "Cmcm", "cell": {"a": 5.803, "b": 8.847, "c": 6.24}, "sites": [["Na", "4a", 0, 0, 0], ["Li", "4c", 0, 0.3493, 0.25], ["Zn", "4c", 0, 0.6419, 0.25], ["H", "8f", 0, 0.2585, 0.5282], ["H", "8g", 0.2195, 0.5173, 0.25]]}}, "notes_on_the_results": {"notes": ["Through its 6 H, Na shares edges with 2 Na, and corners with 6 Li and 6 Zn. Through its 4 H, Li shares an edge with 1 Zn, and corners with 6 Na and 2 Zn. Through its 4 H, Zn shares an edge with 1 Li, and corners with 6 Na and 2 Li.", "No moments survive from a start with parallel spins.", "The band gap is indirect, from Γ to the zone-boundary point k = (0, 1, 0). The least direct gap lies at Γ. Here k is in the reciprocal axes of the conventional cell."]}, "run_times": {"relaxation_and_ground_state": ["The learned potential PET-MAD, first guess at the structure, which DFT may not use (14 atoms): 12 s on 4 vCPUs (Intel Xeon).", "r²SCAN single point, 2 runs (14 atoms): 11 s (60 k-points, spin-polarised) and 11 s (240 k-points) on 4 vCPUs (Intel Xeon).", "r²SCAN relaxation (14 atoms, 60 k-points, 5 steps): 16 s on 4 vCPUs (Intel Xeon).", "r²SCAN single point with band energies, 2 runs (14 atoms, 60 k-points): 8 s (bands at 8 k-points) and 11 s (bands at 91 k-points) on 4 vCPUs (Intel Xeon).", "Together these used 4.6 vCPU-minutes."]}}